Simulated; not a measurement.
{"formula": "CsBi4Te6", "space_group": "C2/m", "property": "a calculation that gave no result", "of": "the gap in HSE06 with spin–orbit coupling, also where it is narrow", "method": {"name": "HSE06 with spin–orbit coupling, starting from the crystal as relaxed in r²SCAN+rVV10", "program": "dft", "in_general": "HSE06 is made self-consistent with spin–orbit coupling, on the ground state's structure, without temperature or zero-point motion. On 19 semiconductors relaxed in r²SCAN, five with Pb or Bi, it missed measured gaps by 0.16 eV on average. Those of the diamond and zinc-blende types were 0.1 to 0.4 eV too narrow, and inverted ones too narrow or closed. In halide perovskites, tested apart, gaps were at least 0.5 eV too narrow. The DFT code gives the levels, and our own scripts find the band edges among them, starting from where r²SCAN has them with the coupling and HSE06 without it."}, "notes": ["Its times may leave out other runs that it had begun."], "structure": {"cell": {"a": 52.026, "b": 4.397, "c": 14.53, "beta": 101.23}, "sites": [["Cs", "4i", 0.0542, 0, 0.0111], ["Cs", "4i", 0.3129, 0, 0.9845], ["Bi", "4i", 0.0149, 0, 0.2931], ["Bi", "4i", 0.0404, 0, 0.6387], ["Bi", "4i", 0.1359, 0, 0.2515], ["Bi", "4i", 0.1634, 0, 0.5912], ["Bi", "4i", 0.2646, 0, 0.2431], ["Bi", "4i", 0.2873, 0, 0.5894], ["Bi", "4i", 0.3848, 0, 0.223], ["Bi", "4i", 0.4105, 0, 0.5605], ["Te", "4i", 0.0808, 0, 0.2882], ["Te", "4i", 0.1055, 0, 0.6006], ["Te", "4i", 0.1244, 0, 0.9186], ["Te", "4i", 0.2027, 0, 0.2576], ["Te", "4i", 0.2251, 0, 0.575], ["Te", "4i", 0.2393, 0, 0.8976], ["Te", "4i", 0.3242, 0, 0.2592], ["Te", "4i", 0.346, 0, 0.5721], ["Te", "4i", 0.3775, 0, 0.8881], ["Te", "4i", 0.4418, 0, 0.2182], ["Te", "4i", 0.4665, 0, 0.5345], ["Te", "4i", 0.4922, 0, 0.8523]], "relaxed_in": "r²SCAN+rVV10", "starting_structure": "a measured one from the Crystallography Open Database"}, "notes_on_the_results": {"notes": ["It could not be settled whether the bands cross in HSE06."]}, "run_times": {"this_calculation": ["HSE06 single point with band energies (44 atoms, 10 k-points, bands at 3 k-points): 2.0 min on 32 vCPUs (AMD EPYC).", "r²SCAN+SOC single point with band energies (44 atoms, 20 k-points, with a search for the band edges over many further k-points): 11 min on 16 vCPUs (Intel Xeon).", "The DFT code, check of an input that wasn't run, unfinished, 2 runs: 41 to 42 s each on 32 vCPUs (AMD EPYC).", "HSE06+SOC single point with band energies, 2 runs (44 atoms, 10 k-points): 37 min (bands at 3 k-points) and 55 min (bands at 5 k-points) on 32 vCPUs (AMD EPYC).", "Together these used 54 vCPU-hours."]}}